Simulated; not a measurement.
{"formula": "YCoGe2", "space_group": "Cmcm", "property": "thermal expansion", "method": {"name": "the quasi-harmonic approximation to first order (Grüneisen's relation), by finite displacements in r²SCAN", "program": "The DFT code for the forces and stresses, with our own scripts for the phonons and their sums", "known_error": "In our test of r²SCAN on 24 metals, mostly elements, the mean coefficient near 300 K was typically 10% from the measured one, and nine in ten were within 27%, while along an axis r²SCAN and PBEsol differed by up to 7 × 10⁻⁶/K in seven metals, and by 17 in a layered one."}, "notes": ["The phonons are frozen waves at one special wavevector, in a supercell of 32 atoms, with the crystal pulled and pushed by up to 0.8%.", "The modes and the stiffness are kept as at 0 K, so above 300 K a real crystal's coefficient usually rises further than these do.", "The full quasi-harmonic approximation, which lets the crystal soften as it swells, is no surer than the first order. Here the full approximation takes each frequency as a straight line in the strain. In our test on seven cubic crystals, a fifth to a third of its rise over the first-order value came from that simplification.", "In our test, a finer set of wavevectors typically moved the Grüneisen parameter of a group of modes by under 0.1, but by up to 0.4, and its mean frequency by up to 6%.", "The listed modes are at the volume of 0 K, and their Grüneisen parameters are for pressure from all sides. A single mode's is less sure than a group's, above all at a low frequency.", "In a metal the axes are much less sure than their mean.", "Left out are defects, melting and other changes of phase, and any anharmonicity beyond the modes' shift with strain.", "A mean coefficient is over the directions, and at one temperature unless a range is named. The bulk moduli are Reuss's bound. Those at 0 and 300 K are the static lattice's at those temperatures' volumes, so they have only the softening that comes from swelling. The modes are grouped by frequency, and their Grüneisen parameters are weighted by heat capacity. Those, the thermal pressures and any compliances are at the volume of 0 K with zero-point motion, and the mean coefficient is the thermal pressure over three times the modulus there.", "Wavevectors q are in the reciprocal axes of the conventional cell.", "The remaining notes are on the crystal's structure and ground state.", "r²SCAN puts the magnetic metals Cr, Fe and Co too low in energy beside many of their compounds, so one that has been made can seem unstable, most of all where that element is among its competing phases."], "caution": "Some of these results are doubtful; see the notes after them.", "values": {"mean_linear_expansion_at_300_K_1e-6_per_K": 10.5, "expansion_by_axis_at_300_K_1e-6_per_K": {"a": 11.7, "b": 3.8, "c": 16.0}, "thermal_pressure_by_axis_at_300_K_MPa_per_K": {"a": 3.3, "b": 3.2, "c": 4.0}, "compliances_at_0_K_per_TPa": {"S11": 7.49, "S22": 8.55, "S33": 8.96, "S12": -1.98, "S13": -1.63, "S23": -4.4}, "mean_linear_expansion_by_temperature_1e-6_per_K": {"100 K": 6.9, "200 K": 9.7, "300 K": 10.5, "400 K": 10.8, "500 K": 11.0, "700 K": 11.1, "1000 K": 11.3, "1300 K": null}, "mean_linear_expansion_from_300_to_1000_K_1e-6_per_K": 11.0, "fully_quasi_harmonic_expansion_at_300_K_1e-6_per_K": 11.0, "electrons_part_of_expansion_1e-6_per_K": 0.1, "mean_gruneisen_parameter_at_300_K": 1.56, "mean_frequency_by_third_of_the_modes_cm-1": {"lowest": 98, "middle": 150, "highest": 256}, "gruneisen_parameter_by_third_of_the_modes": {"lowest": 1.4, "middle": 1.6, "highest": 1.7}, "part_of_mean_expansion_by_third_of_the_modes_1e-6_per_K": {"lowest": 3.1, "middle": 3.7, "highest": 3.6}, "thermal_pressure_at_300_K_MPa_per_K": 3.5, "zero_point_swelling_percent_of_volume": 0.41, "volume_at_300_K_Å3_per_atom": 17.7, "density_at_300_K_g_per_cm3": 6.87, "static_bulk_modulus_GPa": 113, "bulk_modulus_at_0_K_GPa": 111, "bulk_modulus_at_300_K_GPa": 109, "heat_capacity_at_constant_pressure_at_300_K_J_per_K_mol_atoms": 24.1, "specific_heat_at_300_K_J_per_g_K": 0.329, "electrons_part_of_heat_capacity_J_per_K_mol_atoms": 0.3, "calculated_wavevectors": [{"at": "q = (1/4, 1/4, 1/4)", "modes_as_cm-1_and_gruneisen_parameter": [[72, 1.5], [75, 1.3], [84, 1.2], [98, 1.0], [102, 0.7], [113, 1.1], [119, 2.0], [122, 2.1], [129, 1.6], [134, 1.7], [135, 1.5], [141, 1.8], [142, 1.5], [152, 1.8], [179, 1.48], [190, 1.72], [199, 2.18], [212, 1.83], [240, 1.89], [251, 1.49], [257, 1.79], [266, 1.54], [309, 1.58], [314, 1.57]]}]}, "structure": {"cell": {"a": 4.137, "b": 16.461, "c": 4.114}, "sites": [["Y", "4c", 0, 0.1101, 0.25], ["Co", "4c", 0, 0.3188, 0.25], ["Ge", "4c", 0, 0.4547, 0.25], ["Ge", "4c", 0, 0.7496, 0.25]], "relaxed_in": "r²SCAN", "starting_structure": "a calculated one from the Materials Project"}, "ground_state": {"method": "r²SCAN", "program": "dft", "energy_above_hull_meV_per_atom": 7, "magnetic_order": "none"}, "notes_on_the_results": {"notes": ["The wavevectors were chosen by the learned potentials PET-OMAD and PET-MAD, which give 10.5 and 8.8 × 10⁻⁶/K for the mean coefficient at 300 K, on structures that the potentials relaxed and DFT didn't. To judge by them, this set may miss the mean coefficient by 0.4 × 10⁻⁶/K, and an axis by 0.9.", "By 1300 K its length along an axis has changed by over 1.7%, beyond which this first-order theory isn't trusted. At face value, and if the crystal stays solid, its mean coefficient is 11.4 × 10⁻⁶/K at 1300 K, which isn't counted as a result.", "No mode at these wavevectors has a negative Grüneisen parameter.", "In DFT the crystal has no imaginary mode at the wavevectors that were calculated for these numbers, near the volume that zero-point motion gives it. The electrons are smeared by 0.25 eV, which can hide an instability that comes from states near the Fermi level. The crystal is stable throughout the zone in the learned potentials PET-OMAD, PET-MAD and PET-OMat, on structures that the potentials relaxed and DFT didn't.", "A separate calculation of its harmonic spectrum, by frozen waves, found no imaginary mode at its own wavevectors."]}, "run_times": {"this_property": ["The learned potential PET-OMAD, relaxation, and quasi-harmonic phonons in supercells (8-atom unit cell): 63 s on 4 vCPUs (AMD EPYC).", "The learned potential PET-MAD, relaxation, and quasi-harmonic phonons in supercells (8-atom unit cell): 82 s on 4 vCPUs (AMD EPYC).", "The learned potential PET-OMat, relaxation, and quasi-harmonic phonons in supercells (8-atom unit cell): 66 s on 4 vCPUs (AMD EPYC).", "r²SCAN single point, 24 runs (8 atoms, 576 k-points): 37 to 55 s each on 4 vCPUs (Intel Xeon), summing to 20 min.", "r²SCAN single point, 72 runs (32 atoms, 64 k-points): 29 s to 2.6 min each on 16 vCPUs, summing to 87 min.", "Together these used 25 vCPU-hours."]}}